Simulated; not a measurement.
{"material": "bilayer CaCl₂(H₂O)₂", "family": "bilayers of layered halides, oxides and other crystals", "design": {"layer": "CaCl2(H2O)2"}, "joint": "bilayer CaCl₂(H₂O)₂", "method": "Two layers in vacuum, at 0 K, with their atoms and lattice relaxed in r²SCAN+rVV10 (PAW, 500 eV, and 700 eV for the lattice). They are also pressed up to 1.2 Å closer and relaxed again, and the lower minimum is kept. Stiffnesses are those between the layers' centres of mass, with each plane of atoms free to move as a whole, and that for shear is the mean of two directions. The parted layers keep the joint's lattice. Where a crystal has two unlike gaps that alternate, only one is calculated. Band gaps are found on a k-mesh, where any spin–orbit shift is r²SCAN's, and any shift to HSE06 is interpolated from a mesh that may be coarser. Energies and forces have no spin–orbit coupling or dipole correction. No other stacking, magnetic order or charge-density wave is sought.", "check_against_measurements": {"summary": "The gap was compared with those of 43 bulk crystals (Crystallography Open Database), 36 of them with halogens outermost. On the 40 that gave a value it was 0.02 Å too wide on average, and 0.11 Å off in a change between two of them, against 1.0 Å for predicting none. Only three had gaps under 2 Å, which came out about 0.16 Å too narrow, and without them the error is 0.09 Å against 0.46. All but one had at most 8 atoms in a layer's cell, as only half of the list does. The comparison leaves out hydroxides, which are unchecked, and five layers with pnictogens outermost that had been compared earlier, one of which was 1.1 Å wider than its bulk crystal. The stiffnesses were compared with 13 crystals' each, nearly all from a bulk crystal's elastic constants or vibrations, which needn't be a bilayer's. A change in the shear stiffness was off by a factor of 2.3, against 2.7 for predicting none, and one in the normal stiffness by a factor of 2.6, which is no better than predicting none. Without that same pnictogen the factors are 1.5 and 1.9. The work of separation is unchecked.", "properties": {"gap between the layers": {"bar": "met", "least_change_taken_as_resolved": "0.35 Å"}}, "failed": {"normal stiffness": "an error in a change of 0.96 in the logarithm, against a bar of 0.25 and 0.88 for predicting no change"}}, "start": "The layers began as they lie in a measured crystal, of space group 60 (the Crystallography Open Database's entry 1001835; Leclaire and Borel, Acta Crystallographica B, 1977). Their gap began at 0.87 Å. Once relaxed, they were pressed 1.0 Å closer and relaxed again, which led to the same energy, within 0.002 J/m².", "spins": "The calculation has no spin polarisation.", "k_mesh": [10, 7], "values": {"normal_stiffness_GPa_per_nm": 94.7, "breathing_mode_per_cm": 68.6, "breathing_mode_share_of_rigid_motion": 0.82, "shear_stiffness_GPa_per_nm": 18.3, "shear_modes_per_cm": [23.3, 28.3], "gap_between_outermost_nuclei_angstrom": 0.89, "nearest_atoms": "H–Cl", "nearest_distance_angstrom": 2.24, "work_of_separation_J_per_m2": 0.338, "rigid_pull_angstrom_and_J_per_m2": [[-0.3595, 0.1444], [-0.1795, 0.0283], [0.0005, 0.0], [0.1805, 0.0179], [0.3605, 0.0573], [0.5405, 0.1041], [0.7205, 0.1506], [0.9005, 0.1933], [1.0805, 0.2307]], "one_layer_as_it_lies_in_the_joint": {"method": "HSE06 plus r²SCAN's spin–orbit shift", "band_gap_eV": 6.33}, "bilayer": {"method": "HSE06 plus r²SCAN's spin–orbit shift", "band_gap_eV": 6.87}}, "structure_before_relaxing": {"lattice_angstrom": [[5.893, 0.0, 0.0], [0.0, 7.469, 0.0], [0.0, 0.0, 25.92]], "symbols": ["Ca", "Ca", "Cl", "O", "Cl", "Cl", "O", "Cl", "O", "O", "H", "H", "H", "H", "H", "H", "H", "H", "Ca", "Ca", "Cl", "Cl", "O", "Cl", "Cl", "O", "O", "O", "H", "H", "H", "H", "H", "H", "H", "H"], "positions_angstrom": [[0.0, 5.858, 9.942], [2.946, 2.123, 9.942], [4.552, 0.367, 11.294], [4.334, 5.895, 8.231], [1.341, 0.367, 8.591], [1.606, 4.101, 8.591], [1.559, 5.895, 11.654], [4.287, 4.101, 11.294], [4.505, 2.161, 8.231], [1.388, 2.161, 11.654], [3.542, 5.296, 8.118], [4.421, 6.378, 7.36], [2.351, 5.296, 11.767], [1.472, 6.378, 12.525], [4.419, 2.643, 7.36], [5.298, 1.562, 8.118], [0.595, 1.562, 11.767], [1.474, 2.643, 12.525], [0.0, 1.611, 15.978], [2.946, 5.346, 15.978], [1.341, 7.102, 14.626], [1.606, 3.368, 14.626], [1.559, 1.574, 17.689], [4.552, 7.102, 17.329], [4.287, 3.368, 17.329], [4.334, 1.574, 14.266], [1.388, 5.308, 17.689], [4.505, 5.308, 14.266], [1.472, 1.091, 18.56], [2.351, 2.173, 17.802], [3.542, 2.173, 14.153], [4.421, 1.091, 13.395], [1.474, 4.826, 18.56], [0.595, 5.907, 17.802], [4.419, 4.826, 13.395], [5.298, 5.907, 14.153]], "layer": [0, 0, 0, 0, 0, 0, 0, 0, 0, 0, 0, 0, 0, 0, 0, 0, 0, 0, 1, 1, 1, 1, 1, 1, 1, 1, 1, 1, 1, 1, 1, 1, 1, 1, 1, 1]}, "structure": {"lattice_angstrom": [[5.6709, 0.0, 0.0], [0.0, 7.5715, 0.0], [0.0, 0.0, 25.92]], "symbols": ["Ca", "Ca", "Cl", "O", "Cl", "Cl", "O", "Cl", "O", "O", "H", "H", "H", "H", "H", "H", "H", "H", "Ca", "Ca", "Cl", "Cl", "O", "Cl", "Cl", "O", "O", "O", "H", "H", "H", "H", "H", "H", "H", "H"], "positions_angstrom": [[0.021, 5.854, 9.997], [2.814, 2.069, 9.997], [4.385, 0.275, 11.363], [4.022, 5.874, 8.343], [1.324, 0.254, 8.63], [1.511, 4.039, 8.63], [1.546, 5.871, 11.718], [4.122, 4.061, 11.363], [4.485, 2.089, 8.343], [1.289, 2.085, 11.718], [3.2, 5.35, 8.442], [3.735, 6.675, 7.888], [2.395, 5.393, 11.683], [1.575, 6.428, 12.515], [4.771, 2.889, 7.888], [5.306, 1.564, 8.442], [0.44, 1.607, 11.683], [1.26, 2.642, 12.515], [-0.021, 1.717, 15.922], [2.857, 5.503, 15.922], [1.286, 7.296, 14.557], [1.549, 3.511, 14.557], [1.649, 1.697, 17.576], [4.347, 7.318, 17.289], [4.16, 3.532, 17.289], [4.125, 1.701, 14.201], [1.186, 5.483, 17.576], [4.382, 5.486, 14.201], [1.936, 0.896, 18.031], [2.471, 2.221, 17.478], [3.276, 2.178, 14.236], [4.096, 1.144, 13.405], [0.9, 4.682, 18.031], [0.365, 6.007, 17.478], [4.411, 4.929, 13.405], [5.231, 5.964, 14.236]], "layer": [0, 0, 0, 0, 0, 0, 0, 0, 0, 0, 0, 0, 0, 0, 0, 0, 0, 0, 1, 1, 1, 1, 1, 1, 1, 1, 1, 1, 1, 1, 1, 1, 1, 1, 1, 1]}, "run_times": ["r²SCAN+rVV10 relaxation of the lattice in the DFT code, 4 runs (36 atoms): 111 to 1,583 s each on 16 vCPUs (AMD EPYC, Intel Xeon).", "r²SCAN+rVV10 relaxation, 3 runs (18 to 36 atoms): 89 to 733 s each on 16 vCPUs (AMD EPYC, Intel Xeon).", "r²SCAN+rVV10 single points, 27 runs (36 atoms): 40 to 524 s each on 16 vCPUs (AMD EPYC, Intel Xeon).", "r²SCAN+rVV10 band edges, 4 runs (18 to 36 atoms): 10 to 22 s each on 16 vCPUs (AMD EPYC, Intel Xeon).", "r²SCAN spin–orbit band edges, 2 runs (18 to 36 atoms): 39 to 187 s each on 60 vCPUs (AMD EPYC).", "HSE06 band edges, 2 runs (18 to 36 atoms): 108 to 256 s each on 16 vCPUs (AMD EPYC, Intel Xeon)."]}